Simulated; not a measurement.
{"formula": "TlLaI", "space_group": "R-3m", "property": "relaxed structure and formation energy", "method": {"name": "r²SCAN+rVV10", "program": "our DFT code", "known_error": "On layered crystals in our tests, it missed measured formation enthalpies by 0.08 eV per atom and volumes by 1.9% on average. Its competing phases and elements may have used any of our builds. Put on one zero, their energies agreed within 0.13 meV per atom in nine of ten, but about one magnetic run in fifty ended in another state."}, "notes": ["A learned potential took the relaxation's first steps, and DFT finished it. No distortion of lower symmetry was looked for, except any that an order of spins or orbitals brings, so the crystal may be unstable against one.", "The values with spin–orbit coupling rest on a further run, with no atom moved. All the others leave it out. In our tests on six compounds, our DFT code and VASP differed by 0.01 eV per atom on average in the coupling's effect on the formation energy.", "The hull is built from a list of measured and predicted phases of these elements, in the same method. Most of those were relaxed by a learned potential and then loosely by DFT, which in a few left the potential's cell as it was.", "Without spin–orbit coupling, which lowers free atoms of Tl, Pb, Bi and Po, the cohesive energy is too high.", "Our list of phases has no other structure of this formula, so none was compared.", "With spin–orbit coupling a gap in r²SCAN+rVV10 is usually too narrow, so it needn't be nearer the real one than the gap without."], "caution": "Some of these results are doubtful; see the notes after them.", "values": {"formation_energy_eV_per_atom": -1.118, "energy_above_hull_meV_per_atom": 0, "cohesive_energy_eV_per_atom": 3.8, "band_gap_eV": 0.46, "gap_is_direct": false, "least_direct_gap_eV": 0.98, "density_g_per_cm3": 7.04, "volume_Å3_per_atom": 36.99, "magnetic_order": "none", "formation_energy_with_spin_orbit_eV_per_atom": -1.147, "band_gap_with_spin_orbit_eV": 0.35, "least_direct_gap_with_spin_orbit_eV": 0.67, "dimensions_of_bonding": 2, "is_polar": false, "nearest_neighbours_Å": {"Tl–Tl": 2.94, "Tl–La": 3.18, "La–I": 3.33}, "neighbours": {"Tl": "3 Tl at 2.94 Å and 3 La at 3.18 Å", "La": "3 Tl at 3.18 Å and 3 I at 3.33 Å", "I": "3 La at 3.33 Å [ILa₃ trigonal pyramid]"}, "lowest_mixture_of_other_formulas": [{"formula": "La3Tl5", "space_group": "Cmcm", "share_of_atoms": 0.533, "formation_energy_eV_per_atom": -0.561, "structure_is_from": "the Materials Project"}, {"formula": "La2I5", "space_group": "P2_1/m", "share_of_atoms": 0.467, "formation_energy_eV_per_atom": -1.727, "structure_is_from": "the Materials Project"}], "energy_above_that_mixture_meV_per_atom": -12}, "structure": {"cell": {"a": 4.712, "c": 34.627}, "sites": [["Tl", "6c", 0, 0, 0.1506], ["La", "6c", 0, 0, 0.4362], ["I", "6c", 0, 0, 0.2858]], "relaxed_in": "r²SCAN+rVV10", "before_relaxation": {"source": "a calculated one from the Alexandria database", "space_group": "R-3m", "cell": {"a": 4.786, "c": 35.831}, "sites": [["Tl", "6c", 0, 0, 0.1506], ["La", "6c", 0, 0, 0.4382], ["I", "6c", 0, 0, 0.2811]]}}, "notes_on_the_results": {"notes": ["With a gap as narrow as this crystal's, r²SCAN+rVV10 can put the wrong valley lowest, as it does in Ge.", "Through its 3 I, La shares corners with 6 La (La–I–La 90°). That count leaves out Tl.", "The strongest bonds, judged by their lengths, form layers, and the shortest contact between those is I–I at 4.27 Å.", "The formation energy is relative to hcp Tl, double hcp La and solid I₂.", "No moments survive from a start with parallel spins.", "The band gap is indirect, from the zone-boundary point k = (0, 0, 1.5) to the zone-boundary point k = (0, 0.5, 1). The least direct gap lies at the zone-boundary point k = (0, 0, 1.5). Here k is in the reciprocal axes of the conventional cell.", "In r²SCAN+rVV10, a gap as narrow as this crystal's is often half the real one, or less."]}, "run_times": {"relaxation_and_ground_state": ["The learned potential PET-MAD, first guess at the structure, which DFT may not use (6 atoms): 11 s on 4 vCPUs (Intel Xeon).", "Our DFT code, r²SCAN+rVV10 single point, 2 runs (6 atoms): 4 s (64 k-points) and 8 s (49 k-points, spin-polarised) on 4 vCPUs (AMD EPYC 9R45).", "Our DFT code, r²SCAN+rVV10 single point (6 atoms, 256 k-points): 2 s on one H100 GPU.", "Our DFT code, r²SCAN+rVV10 relaxation, 2 runs (6 atoms): 10 s (100 k-points, 6 steps) and 13 s (242 k-points, 4 steps) on 4 vCPUs.", "Our DFT code, r²SCAN+rVV10 single point with band energies, 2 runs (6 atoms, 121 k-points): 6 s (bands at 27 k-points) and 17 s (bands at 89 k-points) on 4 vCPUs.", "Our DFT code, r²SCAN+rVV10+SOC single point with band energies, 2 runs (6 atoms, 64 k-points): 19 s (bands at 9 k-points) and 29 s (with a search for the band edges over many further k-points) on 4 vCPUs (Intel Xeon).", "Together these used 7.8 vCPU-minutes and 2 s of an H100."]}}